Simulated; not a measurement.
{"formula": "Tl6MoBr12", "space_group": "P-1", "property": "magnetic ground state among collinear orders", "method": {"name": "r²SCAN+rVV10", "program": "dft", "known_error": "On oxides and halides that come out as metals without a U in our tests, it told rightly whether a magnet has a net moment or is an antiferromagnet in 25 of 44, and gave moments to 32 of 38 that have no magnetic order. Its competing phases and elements may have used any of our builds. Put on one zero, their energies agreed within 0.13 meV per atom in nine of ten, but about one magnetic run in fifty ended in another state."}, "notes": ["The moments are spins alone, and a site's is that within a sphere whose radius is about 0.4 of its atom's shortest bond. That holds only a third to three quarters of a 4d or 5d ion's spin.", "A label such as Tl1 counts that element's sites, in the structure's order.", "The values with spin–orbit coupling rest on a further run, with no atom moved and the spins started along c. All the others leave it out.", "Without a U, r²SCAN+rVV10 can turn an insulating oxide or halide with moments into a metal.", "r²SCAN+rVV10 can give a metal moments that are too large, or that the real one lacks, and can choose the wrong order."], "caution": "Some of these results are doubtful; see the notes after them.", "structure": {"cell": {"a": 8.074, "b": 8.481, "c": 9.163, "alpha": 89.62, "beta": 86.42, "gamma": 78.32}, "sites": [["Tl", "2i", 0.1574, 0.6565, 0.3319], ["Tl", "2i", 0.2422, 0.1795, 0.4008], ["Tl", "2i", 0.3476, 0.3232, 0.8687], ["Mo", "1a", 0, 0, 0], ["Br", "2i", 0.0655, 0.6967, 0.0032], ["Br", "2i", 0.088, 0.005, 0.7272], ["Br", "2i", 0.1389, 0.5312, 0.6317], ["Br", "2i", 0.2969, 0.0014, 0.0634], ["Br", "2i", 0.4245, 0.4082, 0.1996], ["Br", "2i", 0.4289, 0.8125, 0.422]], "relaxed_in": "r²SCAN+rVV10", "starting_structure": "a calculated one from the Alexandria database"}, "values": {"magnetic_order": "antiferromagnetic", "kind_of_order_is_decided_in_this_method": true, "net_moment_μB_per_formula_unit": 0.0, "site_moments_μB": {"Tl1": [0.13, -0.13], "Mo": [1.33, -1.33], "Br5": [0.07, -0.07], "Br6": [0.07, -0.07], "Br2": [0.04, -0.04], "Br1": [0.04, -0.04]}, "with_spin_orbit": {"sizes_of_spin_moments_μB": {"Mo": 1.33}}, "without_it_on_the_same_k_points": {"sizes_of_spin_moments_μB": {"Mo": 1.33}}, "list_of_orders": [{"order": "spins opposed in none of the Mo–Mo pairs at 8.07 Å, none at 8.48 Å and all at 9.16 Å", "energy_meV_per_magnetic_atom": -31}, {"order": "the ground state's order (spins opposed in none of the Mo–Mo pairs at 8.07 Å, all at 8.48 Å and none at 9.16 Å)", "energy_meV_per_magnetic_atom": -28}, {"order": "parallel spins", "energy_meV_per_magnetic_atom": 0}, {"order": "spins opposed in all of the Mo–Mo pairs at 8.07 Å, none at 8.48 Å and none at 9.16 Å", "energy_meV_per_magnetic_atom": 4.0}]}, "ground_state": {"method": "r²SCAN+rVV10", "program": "dft", "energy_above_hull_meV_per_atom": 79}, "notes_on_the_results": {"notes": ["By their coarse meshes of k-points, the list's energies can be several meV off.", "The crystal's relaxation began in space group R-3 with 19 atoms in the primitive cell, and didn't keep that symmetry.", "Spins are parallel out to 8.07 Å, and opposed in all of the Mo–Mo pairs at 8.48 Å and in none at 9.16 Å. The spins form alternating (010) layers, 8.3 Å apart.", "No state is clearly lower than this one, of those found from 19 collinear starts. The list's distances and energies, per Mo, are from rougher runs with fewer k-points, on one structure close to the final one. With the two compared states relaxed and with the full k-points, this state lies 22 meV per Mo below parallel spins. With the full k-points, and relaxed, the order that promised the most (at −31 in the rougher runs) lies 2.6 meV per Mo below this state. The list leaves out further states.", "Parallel spins gain 319 meV per Mo on leaving the crystal's symmetry, under which the electrons share a degenerate level's orbitals equally. That comes from filling some of those orbitals rather than others, together with the distortion, and mostly from the filling if the atoms hardly move. The comparison of the orders allows for it."]}}